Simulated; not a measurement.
{"formula": "Li2ScIO6", "space_group": "R3", "property": "point defect", "of": {"defect": "interstitial Sc"}, "method": {"name": "HSE06 supercell at one k-point, with the atoms held where r²SCAN left them after a search in PBEsol, and corrected for its size", "program": "VASP 6.6.1, with our DFT code for the band gap and the permittivities, and pydefect 0.10.1 for the correction"}, "notes": ["Charges from +3 to +1 were calculated, in a supercell of 80 atoms whose images lie 10.2 Å apart. There, at one mean-value k-point, away from Γ, VASP relaxed nine defect structures with PBEsol, and then, with r²SCAN, the best at each charge that the defect held. A relaxation stops, often at its first step in the second functional, once it is predicted to gain under 4 meV more in the first or 8 meV in the second, and that gain is counted. One that runs out of steps may have up to 50 meV left. The size correction (after Kumagai and Oba) uses a static permittivity of 13.2 to 19.9 by axis.", "Where Sc has a partly filled d or f shell, its levels are less sure, since its structures and spins come from semilocal functionals, and a hybrid too can misplace such a shell.", "The remaining notes are on the crystal's structure and ground state.", "The gap in r²SCAN is typically 20 to 30% too narrow, by our tests."], "caution": "Some of these results are doubtful; see the notes after them.", "structure": {"cell": {"a": 5.124, "c": 13.735}, "sites": [["Li", "3a", 0, 0, 0], ["Li", "3a", 0, 0, 0.4889], ["Sc", "3a", 0, 0, 0.2123], ["I", "3a", 0, 0, 0.706], ["O", "9b", 0.0116, 0.3794, 0.4465], ["O", "9b", 0.0502, 0.6836, 0.2892]], "relaxed_in": "r²SCAN", "starting_structure": "a calculated one from the Alexandria database"}, "values": {"host_band_gap_eV": 4.67, "stable_charges": null, "transition_levels": [{"charges": "+3/+1", "above_valence_band_eV": null, "below_conduction_band_eV": null}, {"charges": "+1/0", "above_valence_band_eV": null, "below_conduction_band_eV": null}]}, "ground_state": {"method": "r²SCAN", "program": "our DFT code", "energy_above_hull_meV_per_atom": 0, "magnetic_order": "none"}, "notes_on_the_results": {"notes": ["VASP then ran HSE06 on two of the defect's structures and on the perfect cell, with the atoms held. Those are the states that were stable in r²SCAN or might become so, with any other spin that lay lowest in PBEsol but that neither of the two could hold, and the hybrid hasn't tested any other charge. The valence-band top is the perfect cell's highest level, moved by r²SCAN's step from its k-point to the true top, and the gap of 4.7 eV is HSE06's by our DFT code. These values leave out spin–orbit coupling, which hardly changes the ground state's gap.", "The study in r²SCAN has these doubts. Whether a charge more negative than +2 is stable isn't known, since that turns on an energy that this method can't give. The hybrid ran only on its structures, so a level beside a charge of 0 isn't settled here either.", "As the Fermi level rises through the gap, the defect's charge seems to go from +3 to +1, then 0. (+3/+1) isn't settled: at a charge of +2, the search for a trapped electron found only one that has at most a quarter of its orbital on any one atom, and whose depth this method can't give. Such a carrier can still be a small polaron that one atom shares with its neighbours. By r²SCAN or r²SCAN+rVV10, with the self-interaction taken out, most that we examined had over two thirds of their orbital on seven atoms. Whatever that state's energy, the charges +3 and +1 cross 3.18 eV above the valence-band top and 1.49 eV below the conduction-band bottom. The charge of +1 may not be stable at all, since the state at a charge of +2 may lie lower. (+1/0) isn't settled: at a charge of 0, its electron might trap itself in so polar a crystal, and no distortion that would trap it was calculated. It isn't known whether the defect can turn negative.", "Counting from the valence-band top, the study from r²SCAN's energies, in the same gap, has (+3/+1) unsettled at 3.12 eV; (+1/0) not settled. Not all of that study's levels are settled.", "At a charge of +3, it has 6 O at 2.01 to 2.31 Å, and one Li atom has moved 3.0 Å away from it. At a charge of +1, it has 6 O at 2.04 to 2.15 Å and 1 Li at 2.40 Å.", "Only its likeliest places were calculated, so a lower one may have been missed. At a charge of +3 it has pushed one Li so far that it may have taken that atom's site, and left that atom as the interstitial. The two may then cost less apart. Only the nearest neighbours are listed, so longer bonds may be left out.", "HSE06 often makes so wide a gap too narrow, by a few tenths of an eV or, in the widest, by over 2 eV, so levels may lie further from one edge or both than is given, and one just inside the true gap may be missed."], "on_the_method": {"known_error": "This sort of defect wasn't checked systematically, but donors' levels deeper than 0.1 eV were 0.3 eV from measured ones on average, and anion vacancies' 0.5 eV."}}, "run_times": {"this_property": ["Our DFT code, r²SCAN single point (10 atoms, 98 k-points): 10 s on 4 vCPUs (Intel Xeon).", "Our DFT code, HSE06 single point with band energies (10 atoms, 4×4×4 k-mesh, bands at 1 k-point): 15 s on 16 vCPUs (Intel Xeon).", "Our DFT code, r²SCAN single point with band energies (10 atoms, 6×6×6 k-mesh, bands at 4 k-points): 16 s on 4 vCPUs (Intel Xeon).", "Our DFT code, r²SCAN DFPT Γ-point phonons, permittivity and Born charges with their ground state (10 atoms, 98 k-points, further k-points of its own for the field's response): 22 s on 16 vCPUs (Intel Xeon).", "pydefect, finite-size charge corrections, 20 runs: 2 to 3 s each on 4 vCPUs (AMD EPYC), summing to 43 s.", "Its runs, timed or not, include those on the perfect crystal, and the semilocal search for the defect's structures."]}}